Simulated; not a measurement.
{"material": "amorphous As₁₀Te₇₈Se₁₂", "family": "selector and phase-change alloys", "design": {"base": "Te", "second": "As", "second_percent": 10, "third": "Se", "third_percent": 12, "fourth": null, "fourth_percent": 0}, "nominal_atomic_percent": {"As": 10.0, "Se": 12.0, "Te": 78.0}, "method": "A learned potential (a NEP) made 4 melts of about 100 atoms at 1400 K. The DFT code then cooled them on r²SCAN+rVV10's own forces, from 1200 to 300 K at 14 K/ps under 0.3 GPa, at Γ, with large-core PAW datasets, a cutoff of 300 eV, a smearing of 0.15 eV, steps of 10 fs and a loose convergence of the electrons. It then relaxed the atoms and the volume at 0 K, with its usual datasets. The load was chosen to bring six trial glasses near their measured densities when a learned potential cooled them. So fast a quench leaves more disorder than a real glass has, and the composition may really crystallise or unmix. The DFT code calculated the cells in r²SCAN+rVV10 at Γ, without spin. A cell counts as relaxed if no force is over 0.15 eV/Å. A learned potential proposes how the ions follow a strain or a field, and directions in which it slides are pinned. That can leave one cell's modulus a fifth too high. The moduli are Voigt's averages, an upper bound. Neighbours are counted within 0.4 Å of the sum of their covalent radii but not across four-membered rings, and their means are over the atoms. The mean bond length averages each kind of bond's median. The formation energy is from the elements' crystals, in the same build and at the same cutoff but on their own k-meshes, with no correction. The electrons' responses are plain r²SCAN's. ε∞ and the Born charges are by perturbation theory, on a shifted 2×2×2 mesh. The spectrum is the DFT code's, of independent electrons on a 2×2×2 mesh, with the empty bands raised by HSE06's shift. Tauc's line is fitted where α is 100,000 to 400,000 per cm. The index is at 1550 nm, from that spectrum alone. The index leaves out the defects' absorption, below the Tauc gap or under 0.25 eV in r²SCAN. From that cut up to the foot of the range of Tauc's fit, or to 0.2 eV above the cut if that is higher, ε₂ is capped by a curve of Tauc's form, (1 − cut/E)², which is scaled to meet the spectrum there, so that ε₂ falls to zero with no step. That shape is a choice. The index's standard error holds the cut and the cap still. A nearly gapless cell's index can be a fifth from the others'. In plain r²SCAN the mean gap of the cells is 0.52 eV at Γ, but 0.37 eV on the spectrum's mesh, so a gap at Γ can overstate a cell's band gap.", "check_against_measurements": "None of these values has been checked against measurements.", "density_g_per_cm3": {"mean": 5.423, "standard_error": 0.045, "cells": 4}, "youngs_modulus_gpa": null, "refractive_index": {"mean": 4.23, "standard_error": 0.117, "cells": 4}, "static_dielectric_constant": {"mean": 29.674, "standard_error": 2.974, "cells": 2}, "tauc_gap_ev": {"mean": 0.772, "standard_error": 0.059, "cells": 4}, "mean_coordination": {"mean": 2.235, "standard_error": 0.021, "cells": 4}, "mean_bond_length_angstrom": {"mean": 2.72, "standard_error": 0.005, "cells": 4}, "formation_energy_ev_per_atom": {"mean": 0.102, "standard_error": 0.001, "cells": 4}, "reuss_lower_bound_on_youngs_modulus_gpa": null, "neighbours": {"As": {"As": {"number": 0.15, "median_distance_angstrom": 2.5}, "Se": {"number": 0.725, "median_distance_angstrom": 2.431}, "Te": {"number": 2.125, "median_distance_angstrom": 2.645}}, "Se": {"As": {"number": 0.604, "median_distance_angstrom": 2.431}, "Te": {"number": 1.417, "median_distance_angstrom": 2.587}}, "Te": {"As": {"number": 0.272, "median_distance_angstrom": 2.645}, "Se": {"number": 0.218, "median_distance_angstrom": 2.587}, "Te": {"number": 1.679, "median_distance_angstrom": 2.813}}}, "spectrum": {"note": "Near and below the gap it includes the defect states that so fast a quench leaves. There one cell's transition can dominate, and so coarse a mesh can exaggerate it.", "photon_energy_ev": [0.3, 0.8, 1.3, 1.8, 2.3, 2.8, 3.3, 3.8], "epsilon_2": [0.0, 2.268, 7.778, 14.741, 17.854, 17.534, 14.65, 11.34]}, "each_cells_hse06_gap_between_levels_at_gamma_ev": [0.56, 0.528, 1.067, 0.867], "hse06_shift_of_the_spectrum_ev": 0.325, "each_cells_refractive_index": [4.152, 4.036, 4.159, 4.555], "notes_on_the_results": {"why_null": "Values of youngs_modulus_gpa and reuss_lower_bound_on_youngs_modulus_gpa that aren't known to be sound are left out.", "remarks": ["Cell 1 gave no response to a field. Its gap in r²SCAN is under 0.25 eV, at Γ or on a 2×2×2 mesh, which is too narrow for a response to a field.", "Cell 2 gave no response to a field. Its gap in r²SCAN is under 0.25 eV, at Γ or on a 2×2×2 mesh, which is too narrow for a response to a field.", "HSE06's highest filled and lowest empty levels at Γ may be a defect's.", "HSE06's shift is how much further apart it puts the six levels on each side of the gap, on average, than r²SCAN does.", "Tauc's line is fitted to the cells' mean r²SCAN spectrum of independent electrons, raised by HSE06's shift, where α is 100,000 to 400,000 cm⁻¹.", "The cells that have a spectrum have a mean density of 5.423 g/cm³.", "These cells' mean spectrum absorbs at the index's wavelength (α is about 20,000 cm⁻¹, before any cap), so that figure is the real part.", "The index depends on the place and the shape of its cut. With a linear ramp from 0.2 eV below the cut to 0.2 eV above it, in place of the cap, it would be 4.269."]}, "run_times": ["melt and quench on a learned NEP in LAMMPS, and an anneal on PET-MAD-S 1.6, of which only 4 hot melts are used here, 6 runs (100 atoms): 815 to 1,705 s each on 4 vCPUs (AMD EPYC, Intel Xeon).", "r²SCAN+rVV10 dynamics in the DFT code, for one of a quench's four stages, 16 runs (100 atoms): 169 to 260 s each on one H100.", "r²SCAN+rVV10 relaxation, 4 runs (100 atoms): 219 to 594 s each on 8 vCPUs (Intel Xeon).", "r²SCAN optical spectrum and HSE06 levels in the DFT code, 4 runs (100 atoms): 185 to 195 s each on 16 vCPUs (AMD EPYC, Intel Xeon).", "r²SCAN+rVV10 elastic constants in the DFT code, with the ions' moves proposed by the learned potential PET-MAD-S 1.6, 4 runs (100 atoms): 253 to 515 s each on 16 vCPUs (AMD EPYC, Intel Xeon).", "r²SCAN response to a field in the DFT code, 2 runs (100 atoms): 25 to 34 s each on one H100.", "r²SCAN+rVV10 force constants in the DFT code, along moves proposed by the learned potential PET-MAD-S 1.6, 2 runs (100 atoms): 380 to 382 s each on 16 vCPUs (Intel Xeon)."]}